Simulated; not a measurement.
{"formula": "Na2Mg2AsP", "space_group": "P4mm", "property": "lattice thermal conductivity", "of": {"temperature_K": 300}, "method": {"name": "the phonons' Boltzmann equation with three-phonon, four-phonon and isotope scattering, and wave-like tunnelling between branches, on forces from r²SCAN", "program": "The DFT code, phono3py 4.13 and FourPhonon 1.3, with our own scripts for the force constants", "known_error": "In our test of r²SCAN near 300 K on 7 crystals with such strongly damped phonons, it was typically a factor of 1.4 from the measured value, and mostly too low."}, "notes": ["As and P are ordered here on sites with like surroundings, over which a real sample may mix them at random. The conductivity is the ordered model's. Scattering by disorder is left out, so the disordered alloy's may be several times lower, above all where it mixes unlike masses.", "The conductivity is a mean over directions, for the perfect lattice as it is at 0 K, whether or not that survives to this temperature.", "The force constants were fitted to the forces in 156 randomly displaced supercells, with Born charges found by perturbation theory with r²SCAN.", "The strongest bonds set the cubic forces' share, which says little of a loosely held atom.", "The carriers' medians are weighted by the heat that each mode carries, and that of the free path needn't be the product of the other two. These medians follow whichever modes still carry the heat, so more scattering can raise them.", "Branches are counted from the lowest at each wavevector.", "The phonons' mesh has 2,025 wavevectors, and a listed mode's share of the heat is that of all its equivalent wavevectors together. The modes nearest Γ also stand for the longer waves that the mesh misses, so their shares, and those of the lowest frequencies, depend on the mesh. The four-phonon rates are sampled at random, so the lifetime and share of a mode that is scattered mostly that way can be far off.", "Tunnelling between branches is in the conductivity, and is left out of the shares of the heat and of the medians.", "An element's sites are numbered in the order in which the structure lists them.", "Wavevectors q are in the reciprocal axes of the conventional cell.", "The remaining notes are on the crystal's structure and ground state.", "The gap in r²SCAN is typically 20 to 30% too narrow, by our tests."], "caution": "Some of these results are doubtful; see the notes after them.", "structure": {"cell": {"a": 4.349, "c": 7.002}, "sites": [["Na", "1a", 0, 0, 0], ["Na", "1b", 0.5, 0.5, 0.2619], ["Mg", "2c", 0.5, 0, 0.6379], ["As", "1a", 0, 0, 0.418], ["P", "1b", 0.5, 0.5, 0.8436]], "relaxed_in": "r²SCAN", "starting_structure": "a calculated one from the Open Quantum Materials Database"}, "values": {"conductivity_W_per_m_K": 1.9, "conductivity_by_axis_W_per_m_K": {"a": 2.2, "b": 2.2, "c": 1.4}, "isotopically_pure_conductivity_W_per_m_K": 2.0, "conductivity_in_100_nm_grains_W_per_m_K": 1.5, "conductivity_by_axis_within_one_100_nm_grain_W_per_m_K": {"a": 1.8, "b": 1.8, "c": 0.92}, "frequency_below_which_heat_is_carried_in_100_nm_grains_cm-1": {"50%": 75, "90%": 282}, "percent_of_heat_by_the_lowest_three_branches_in_100_nm_grains": 56, "lattice_thermal_diffusivity_mm2_per_s": 1.1, "isochoric_heat_capacity_MJ_per_m3_K": 1.74, "heat_carriers": {"median_free_path_nm": 12, "median_speed_km_per_s": 2.8, "median_lifetime_ps": 4.0, "percent_of_heat_capacity_that_carries_half_the_heat": 0.89}, "frequency_below_which_heat_is_carried_cm-1": {"50%": 54, "90%": 269}, "percent_of_heat_by_frequency_cm-1": {"0 to 50": 48, "50 to 100": 20, "100 to 150": 8, "150 to 200": 4, "200 to 250": 8, "250 to 300": 8, "over 300": 5}, "percent_of_heat_by_branch": {"1": 17, "2": 26, "3": 23, "4": 3, "5": 3, "6": 1, "7 to 18": 28}, "modes_that_carry_the_most_heat": [{"branch": 3, "at": "q = (1/15, 0, 0)", "equivalent_wavevectors": 4, "frequency_cm-1": 30, "speed_km_per_s": 5.7, "lifetime_ps": 27, "percent_of_heat": 5.6}, {"branch": 2, "at": "q = (1/15, 0, 1/9)", "equivalent_wavevectors": 8, "frequency_cm-1": 25, "speed_km_per_s": 3.3, "lifetime_ps": 42, "percent_of_heat": 5.2}, {"branch": 3, "at": "q = (0, 0, 1/9)", "equivalent_wavevectors": 2, "frequency_cm-1": 28, "speed_km_per_s": 5.2, "lifetime_ps": 43, "percent_of_heat": 3.9}, {"branch": 3, "at": "q = (1/15, 0, 1/9)", "equivalent_wavevectors": 8, "frequency_cm-1": 38, "speed_km_per_s": 5.0, "lifetime_ps": 10, "percent_of_heat": 2.9}, {"branch": 2, "at": "q = (1/15, 1/15, 1/9)", "equivalent_wavevectors": 8, "frequency_cm-1": 31, "speed_km_per_s": 3.5, "lifetime_ps": 20, "percent_of_heat": 2.5}, {"branch": 2, "at": "q = (1/15, 1/15, 0)", "equivalent_wavevectors": 4, "frequency_cm-1": 28, "speed_km_per_s": 3.7, "lifetime_ps": 31, "percent_of_heat": 2.4}, {"branch": 1, "at": "q = (1/15, 1/15, 1/9)", "equivalent_wavevectors": 8, "frequency_cm-1": 28, "speed_km_per_s": 3.0, "lifetime_ps": 19, "percent_of_heat": 1.7}, {"branch": 1, "at": "q = (1/15, 0, 0)", "equivalent_wavevectors": 4, "frequency_cm-1": 14, "speed_km_per_s": 2.8, "lifetime_ps": 32, "percent_of_heat": 1.7}], "heat_capacity_weighted_anharmonic_linewidth_percent_of_frequency": 5.4, "that_linewidth_without_four_phonon_scattering_percent": 3.2, "cubic_forces_at_classical_thermal_displacements_percent_of_harmonic": 19, "four_phonon_percent_of_heat_carrying_phonons_scattering": 25, "tunnelling_percent_of_conductivity": 10}, "ground_state": {"method": "r²SCAN", "program": "dft", "energy_above_hull_meV_per_atom": 5, "magnetic_order": "none"}, "notes_on_the_results": {"notes": ["The conductivity would be 41% higher without four-phonon scattering, and unchanged in the relaxation-time approximation.", "Our own correction for the longest sound waves, which phono3py's mesh samples poorly, gives 11% of the conductivity.", "The grains' walls are taken to scatter every phonon. The conductivity in grains includes 0.19 W/(m K) of tunnelling, which was calculated again with the walls' scattering added to the modes' widths. The values by axis within one grain include tunnelling.", "Tunnelling isn't calculated again for the mean values without four-phonon scattering and with one isotope of each element, but is held at 0.19 W/(m K).", "By the fitted force constants, the lowest optical mode at Γ is 80 cm⁻¹, moving the atoms mostly perpendicular to c, with 78% of its kinetic energy on Na (55% on Na1 and 22% on Na2) and 13% on As; and the lowest mode of the waves that double the cell, at Z, is 45 cm⁻¹, moving the atoms mostly perpendicular to c, with 49% of its kinetic energy on As, 30% on Mg and 18% on P. A mode can be low because its atoms are heavy, so these shares needn't show which atom is held most loosely.", "At 300 K its phonons are strongly damped. Heat then also shifts their frequencies, which is left out, and can change the value by a third or more.", "A separate calculation of its harmonic spectrum, by frozen waves, found no imaginary mode at its own wavevectors."]}, "run_times": {"this_property": ["Drawing of randomly displaced supercells: 1 s on 4 vCPUs (AMD EPYC).", "r²SCAN single point, 150 runs: from 9 s (18 atoms, 12 k-points) to 31 s (30 atoms, 12 k-points) on 4 vCPUs (Intel Xeon), summing to 45 min.", "r²SCAN single point, 10 runs: from 7 s (18 atoms, 48 k-points) to 19 s (30 atoms, 3×3×3 k-mesh) on 16 vCPUs (Intel Xeon), summing to 1.9 min.", "r²SCAN DFPT permittivity and Born charges with their ground state (6 atoms, 108 k-points, 256-point k-mesh for the density and further k-points of its own for the field's response): 98 s on 4 vCPUs (Intel Xeon).", "phono3py and FourPhonon, phonon Boltzmann transport with three-phonon scattering and randomly sampled four-phonon processes, after a fit of force constants to given forces (6 atoms, 2,025 three-phonon q-points): 4.0 min on 16 vCPUs (Intel Xeon).", "Together these used 4.7 vCPU-hours."]}}